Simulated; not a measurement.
{"material": "amorphous SiO₂/largely crystalline HfO₂ with an oxide layer of 50% Mg and 50% Tm, at 3.6×10¹⁴ cations/cm²", "family": "thinner and thicker dipole layers between amorphous silica and largely crystalline hafnia", "design": {"dopant": "Mg", "codopant": "Tm", "share": 50, "cations": 4}, "added_cations_1e14_per_cm2": {"Mg": 1.81, "Tm": 1.81}, "method": "Learned potentials made this structure. NEP89 quenched the two films, and PET-MAD relaxed them, and then, with every mass set to 25 u, melted the middle of the stack at 5000 K, held it at 3200 K for 4.5 ps, cooled it to 1400 K in 9 ps and then to 100 K, and relaxed it. r²SCAN in our DFT code at 500 eV (PAW, Γ point, dipole correction) then relaxed it for up to 12 steps, towards 0.12 eV/Å. Atoms tagged 0 stayed where the potentials put them, and those tagged 2 moved as one body. The undoped stacks' and crystalline oxides' values were calculated beforehand in our DFT code, with the same PAW files. A threshold shift is the vacuum step of a blank, which is the same stack with a layer of HfO₂, less this stack's. The learned potential is poor for open 4f shells, so it melted Lu in place of Tm, and only the DFT relaxation tells the two apart. There Tm is trivalent, with its 4f electrons held in the core, so their levels are left out of the gap. The blank's layer has as many cations as this one. What HSE06 adds to the blank is taken from a blank with eight. No cell was tested for whether bonds still join the silica to the hafnia.", "check_against_measurements": "At this dose the method failed its check. With La, Al and Y, mean shifts from the blank were 0.165 V off, where predicting no shift gives 0.166, though the three came out in the measured order. From the stack with no layer, which wasn't the check's zero, they were 0.05 V off. The measured values were interpolated or scaled from other doses, and the other elements and quantities are unchecked at this one. Measured with Mg alone, in other stacks: −0.2 V (Ritzenthaler et al., ICICDT 2015) and −0.5 V (Sato et al., VLSI Symposium 2008), both at unknown doses. No measured shift was compared for Tm.", "limits": "There is no silicon channel, gate metal or fixed charge, and the layer was put at the interface by hand. The potentials have no explicit long-range electrostatics. PET-MAD's energies favour large dipoles more than r²SCAN's do, so it probably exaggerates differences between layers. The slab's free faces can set its gap. The melt's height is fixed by an assumed volume for each oxide, which the added thickness mostly repeats.", "note": "This is one small glass. Its step scatters from glass to glass by 0.6 to 1.2 V, depending on the layer, so only the mean of many is a prediction. A state's shares are as our DFT code divides it among the atoms, and another division would give other shares.", "caution": "Some of these results are doubtful; see the notes after them.", "zero_of_the_shifts": "The blank only adds HfO₂ to HfO₂, which should shift nothing, yet its vacuum step lies 0.21 ± 0.05 V from that of the stack with no layer, for an unknown cause. So the zero of these shifts is unsure by about that much, and those from the blank were mostly more negative than the measured ones.", "threshold_shift_of_all_cells_V": {"mean": -0.26, "standard_error": 0.084, "cells": 127, "mean_from_the_stack_with_no_layer": -0.047}, "r2SCAN": {"vacuum_step_hafnia_less_silica_eV": -0.901, "slab_gap_eV": 4.148, "highest_filled_state_shares": {"O": 0.95, "Si": 0.0, "Hf": 0.05, "Mg": 0.0, "Tm": 0.0}, "lowest_empty_state_shares": {"O": 0.52, "Si": 0.03, "Hf": 0.41, "Mg": 0.01, "Tm": 0.02}, "threshold_shift_V": -0.218, "largest_force_left_eV_per_angstrom": 0.104, "dopants": {"Mg": {"effective_coordination_number": 4.36, "oxygen_bond_angstrom": 2.043, "share_of_its_oxygens_on_Si": 0.44, "share_of_its_oxygens_on_Hf": 0.78}, "Tm": {"effective_coordination_number": 4.84, "oxygen_bond_angstrom": 2.143, "share_of_its_oxygens_on_Si": 0.9, "share_of_its_oxygens_on_Hf": 0.3}}, "Si_O_Si_bridges": 40, "oxygens_on_one_Si": 16, "O_O_bonds": 0}, "HSE06_on_that_structure": {"vacuum_step_hafnia_less_silica_eV": -0.961, "slab_gap_eV": 5.158}, "structure_from_the_learned_potentials": {"cell_angstrom": [10.5, 10.5, 27.0], "elements": "O O O O Si O O Si O O O Si O O Si O O Si O O O O O O O O O O Si O Si O Si O O Si O Si O O O O Si O Si O O Si O O Si Si Si O O Si O O O O O Si Si O Si Si O Si Si Si O O O O O O O O O O O Hf Hf O Hf Hf O O O O O O O O O O O O O Hf O Hf O Hf O O O Hf O O O O Hf O O O O O Hf O Hf O Hf Hf Hf Hf Hf Hf Hf Hf O O O Hf Hf O O Hf O O O Hf O Hf O Mg O Tm O O Mg O Tm", "tags": "101111010100111100110011010010011000100010010101010101110000000101001001112111112221212111222121222222121211122211112212112111112122122222221112111111111", "positions_angstrom": [[1.449, 2.1, 9.57], [8.316, 8.392, 5.281], [4.919, 4.953, 12.238], [8.371, 1.647, 11.011], [2.625, 1.93, 10.669], [10.38, 5.945, 12.812], [6.318, 6.711, 5.102], [3.82, 4.792, 11.037], [1.421, 1.264, 5.356], [6.17, 2.146, 9.421], [6.534, 1.057, 5.781], [5.37, 5.598, 5.794], [6.109, 0.049, 10.476], [4.243, 5.022, 9.468], [7.775, 1.38, 15.488], [0.114, 2.741, 11.86], [9.181, 1.003, 5.422], [1.27, 0.757, 8.653], [1.447, 0.413, 17.317], [8.482, 4.25, 11.827], [0.269, 9.429, 5.557], [5.67, 9.144, 5.589], [9.421, 5.958, 10.123], [3.366, 7.424, 9.075], [2.613, 5.385, 7.397], [4.796, 7.652, 11.405], [7.86, 4.992, 7.958], [8.038, 2.604, 7.139], [7.141, 6.636, 15.287], [3.978, 0.631, 5.557], [2.709, 4.539, 6.013], [7.896, 6.838, 12.11], [3.346, 7.526, 10.712], [3.137, 3.019, 6.31], [5.168, 0.045, 7.854], [8.206, 8.943, 8.181], [1.023, 10.08, 9.731], [0.126, 0.5, 5.94], [1.202, 4.577, 5.421], [2.591, 0.856, 7.726], [3.063, 3.358, 11.267], [9.595, 8.329, 7.602], [6.825, 8.054, 5.864], [2.442, 8.702, 11.309], [2.78, 1.459, 6.225], [3.815, 1.113, 9.954], [8.992, 4.563, 5.619], [9.116, 5.88, 11.758], [10.44, 6.802, 5.628], [6.104, 2.241, 12.133], [10.389, 5.257, 6.101], [1.374, 9.908, 11.324], [3.793, 6.082, 8.238], [10.038, 3.6, 14.527], [9.426, 3.491, 9.509], [6.758, 1.559, 10.877], [3.939, 5.173, 5.125], [8.042, 10.459, 7.616], [7.034, 8.044, 7.492], [0.086, 0.824, 7.552], [4.993, 6.322, 7.195], [9.786, 8.22, 5.987], [7.77, 4.099, 6.609], [8.078, 8.837, 9.746], [9.235, 4.966, 8.828], [5.234, 0.807, 9.259], [6.305, 4.276, 5.95], [5.329, 0.082, 6.231], [9.283, 2.992, 11.022], [7.97, 1.132, 6.504], [10.423, 5.112, 7.736], [7.38, 2.763, 14.735], [2.812, 6.076, 11.33], [4.46, 0.286, 18.247], [5.668, 7.088, 21.844], [10.183, 7.119, 18.229], [4.36, 3.548, 18.175], [4.566, 5.084, 16.052], [3.628, 1.784, 15.931], [0.599, 0.79, 14.522], [8.431, 1.837, 20.081], [1.711, 8.834, 21.47], [4.297, 0.085, 20.371], [5.613, 7.11, 14.793], [9.544, 3.587, 20.37], [6.327, 9.362, 14.927], [5.709, 5.331, 19.888], [7.284, 6.019, 16.802], [9.007, 1.933, 16.415], [4.407, 9.125, 15.654], [8.11, 7.083, 21.896], [2.858, 0.084, 21.894], [3.182, 5.335, 20.082], [6.899, 3.484, 17.317], [0.417, 7.086, 21.842], [1.474, 3.298, 17.436], [5.668, 3.584, 21.845], [0.46, 8.833, 19.885], [2.858, 3.584, 21.898], [1.71, 5.334, 21.47], [8.109, 0.084, 21.894], [6.963, 8.833, 21.471], [0.183, 9.533, 12.329], [1.711, 1.832, 21.47], [2.144, 3.914, 14.451], [0.459, 5.335, 19.884], [2.073, 0.868, 11.825], [10.016, 9.725, 14.214], [4.543, 6.829, 18.042], [3.181, 1.836, 20.081], [8.433, 8.834, 20.081], [8.43, 5.335, 20.08], [0.95, 5.595, 14.53], [2.664, 6.752, 14.355], [9.604, 3.766, 18.124], [10.031, 5.531, 16.036], [8.109, 3.586, 21.897], [5.709, 1.826, 19.888], [3.644, 7.139, 16.246], [0.458, 1.826, 19.886], [0.496, 5.297, 17.797], [7.881, 8.07, 15.16], [6.961, 1.833, 21.472], [0.466, 8.939, 17.673], [8.46, 4.072, 16.097], [5.706, 5.113, 17.776], [0.067, 1.792, 17.788], [3.172, 3.629, 16.421], [4.296, 3.586, 20.374], [3.339, 10.467, 16.765], [2.858, 7.084, 21.895], [5.709, 8.832, 19.887], [2.406, 8.504, 17.181], [9.547, 0.085, 20.369], [6.961, 5.334, 21.472], [3.181, 8.834, 20.081], [0.418, 3.586, 21.84], [4.296, 7.086, 20.371], [5.668, 0.086, 21.843], [0.417, 0.085, 21.842], [6.266, 9.519, 13.078], [0.848, 2.529, 13.675], [7.655, 5.31, 14.509], [9.547, 7.085, 20.369], [9.683, 10.49, 18.262], [4.314, 6.657, 13.204], [0.076, 8.681, 15.72], [6.672, 3.986, 13.068], [6.523, 0.646, 16.215], [2.084, 5.7, 16.624], [5.742, 1.837, 17.859], [8.27, 0.171, 14.511], [6.779, 8.476, 11.329]]}, "structure_after_r2SCAN": {"cell_angstrom": [10.5, 10.5, 27.0], "elements": "O O O O Si O O Si O O O Si O O Si O O Si O O O O O O O O O O Si O Si O Si O O Si O Si O O O O Si O Si O O Si O O Si Si Si O O Si O O O O O Si Si O Si Si O Si Si Si O O O O O O O O O O O Hf Hf O Hf Hf O O O O O O O O O O O O O Hf O Hf O Hf O O O Hf O O O O Hf O O O O O Hf O Hf O Hf Hf Hf Hf Hf Hf Hf Hf O O O Hf Hf O O Hf O O O Hf O Hf O Mg O Tm O O Mg O Tm", "tags": "101111010100111100110011010010011000100010010101010101110000000101001001112111112221212111222121222222121211122211112212112111112122122222221112111111111", "positions_angstrom": [[1.431, 2.095, 9.566], [8.316, 8.392, 5.281], [4.78, 5.042, 12.22], [8.375, 1.694, 10.972], [2.599, 1.919, 10.675], [10.258, 6.175, 12.693], [6.318, 6.711, 5.102], [3.712, 4.815, 11.013], [1.421, 1.264, 5.356], [6.158, 2.203, 9.325], [6.534, 1.057, 5.781], [5.37, 5.598, 5.794], [6.135, 0.121, 10.398], [4.233, 5.034, 9.467], [7.626, 1.535, 15.294], [0.128, 2.774, 11.878], [9.181, 1.003, 5.422], [1.27, 0.757, 8.653], [1.374, 0.622, 17.029], [8.502, 4.294, 11.783], [0.269, 9.429, 5.557], [5.67, 9.144, 5.589], [9.37, 6.021, 10.059], [3.313, 7.438, 9.014], [2.613, 5.385, 7.397], [4.687, 7.664, 11.308], [7.86, 4.992, 7.958], [8.038, 2.604, 7.139], [7.223, 6.845, 15.075], [3.978, 0.631, 5.557], [2.709, 4.539, 6.013], [7.671, 6.766, 11.961], [3.221, 7.516, 10.649], [3.137, 3.019, 6.31], [5.168, 0.045, 7.854], [8.206, 8.943, 8.181], [0.99, 10.066, 9.69], [0.126, 0.5, 5.94], [1.202, 4.577, 5.421], [2.591, 0.856, 7.726], [3.019, 3.357, 11.262], [9.595, 8.329, 7.602], [6.825, 8.054, 5.864], [2.337, 8.679, 11.283], [2.78, 1.459, 6.225], [3.813, 1.14, 9.949], [8.992, 4.563, 5.619], [9.012, 5.946, 11.666], [10.44, 6.802, 5.628], [6.077, 2.38, 11.988], [10.389, 5.257, 6.101], [1.302, 9.906, 11.285], [3.793, 6.082, 8.238], [9.856, 3.41, 14.541], [9.474, 3.514, 9.513], [6.767, 1.642, 10.787], [3.939, 5.173, 5.125], [8.042, 10.459, 7.616], [7.034, 8.044, 7.492], [0.086, 0.824, 7.552], [4.993, 6.322, 7.195], [9.786, 8.22, 5.987], [7.77, 4.099, 6.609], [8.115, 8.859, 9.744], [9.235, 4.966, 8.828], [5.216, 0.868, 9.223], [6.305, 4.276, 5.95], [5.329, 0.082, 6.231], [9.308, 3.025, 11.027], [7.97, 1.132, 6.504], [10.423, 5.112, 7.736], [7.231, 2.918, 14.564], [2.651, 6.065, 11.208], [4.306, 0.584, 17.884], [5.585, 7.291, 21.515], [10.109, 7.324, 17.911], [4.267, 3.764, 17.827], [4.504, 5.351, 15.736], [3.268, 2.074, 15.417], [0.469, 0.788, 14.412], [8.348, 2.04, 19.752], [1.628, 9.037, 21.141], [4.214, 0.288, 20.042], [5.699, 7.367, 14.625], [9.462, 3.79, 20.042], [6.296, 9.525, 14.706], [5.626, 5.534, 19.559], [7.261, 6.31, 16.613], [8.757, 2.029, 16.342], [4.342, 9.364, 15.352], [8.027, 7.286, 21.567], [2.775, 0.287, 21.566], [3.099, 5.538, 19.753], [6.806, 3.717, 17.09], [0.334, 7.29, 21.513], [1.396, 3.542, 17.147], [5.585, 3.787, 21.516], [0.377, 9.036, 19.556], [2.776, 3.787, 21.569], [1.627, 5.537, 21.141], [8.026, 0.287, 21.565], [6.88, 9.036, 21.142], [0.051, 9.545, 12.219], [1.628, 2.035, 21.141], [1.922, 4.301, 14.251], [0.376, 5.538, 19.555], [2.038, 0.829, 11.789], [9.86, 9.735, 14.072], [4.487, 7.066, 17.792], [3.098, 2.039, 19.752], [8.35, 9.037, 19.752], [8.347, 5.538, 19.751], [0.984, 6.084, 14.33], [2.721, 7.103, 14.124], [9.529, 3.965, 17.815], [10.0, 5.662, 15.716], [8.026, 3.789, 21.569], [5.626, 2.029, 19.559], [3.615, 7.455, 16.035], [0.375, 2.029, 19.557], [0.427, 5.505, 17.484], [7.99, 8.263, 14.82], [6.878, 2.036, 21.143], [0.438, 9.124, 17.386], [8.427, 4.191, 15.897], [5.644, 5.347, 17.459], [-0.01, 1.974, 17.477], [3.064, 3.915, 16.112], [4.213, 3.789, 20.045], [3.24, 10.76, 16.375], [2.776, 7.287, 21.566], [5.626, 9.035, 19.559], [2.396, 8.8, 16.941], [9.464, 0.288, 20.04], [6.878, 5.537, 21.143], [3.098, 9.038, 19.752], [0.335, 3.789, 21.511], [4.214, 7.289, 20.042], [5.586, 0.289, 21.515], [0.334, 0.288, 21.513], [6.182, 9.659, 12.872], [0.811, 2.612, 13.716], [7.635, 5.464, 14.343], [9.464, 7.288, 20.04], [9.634, 10.645, 17.933], [4.389, 6.798, 13.128], [0.18, 8.591, 15.397], [6.605, 4.147, 12.925], [6.324, 0.829, 15.96], [2.03, 6.024, 16.374], [5.675, 2.066, 17.582], [8.154, 0.319, 14.356], [6.669, 8.513, 11.191]]}, "notes_on_the_results": {"known_limit": "Where our DFT code holds a lanthanide's 4f shell in the core, it uses pslibrary's PAW files with an added f projector. That projector was set by agreement with VASP, so a repeat in VASP isn't wholly independent. "}, "run_times": ["melt and quench of 2 cells with the learned potential PET-MAD, 64 runs (153 atoms): 1,889 to 3,567 s each on 4 vCPUs (AMD EPYC, Intel Xeon).", "r²SCAN relaxation in our DFT code, 128 runs (153 atoms): 100 to 646 s each on 16 vCPUs (AMD EPYC, Intel Xeon).", "HSE06 single point in our DFT code, 4 runs (153 atoms): 414 to 759 s each on 16 vCPUs (AMD EPYC)."]}